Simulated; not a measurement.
{"formula": "BaSrZn2Bi4", "space_group": "I4mm", "property": "orbital make-up of the electronic states", "method": {"name": "r²SCAN+rVV10, with Löwdin's projections of the states", "program": "our DFT code", "known_error": "In our tests on 61 crystals, our DFT code and VASP agreed within 0.05 eV on a centre and 1 point on a share nine times in ten, but another choice of orbitals often changes a share by 10 to 60% of itself, and typically moves a centre by 0.1 eV, or by 0.3 for an early metal's d and 0.7 for a metal's p."}, "notes": ["Our DFT code projects the states on free atoms' orbitals, made orthogonal by Löwdin's method, and our own script averages over energy, so counts and shares are approximate.", "A shell's centre is the mean energy of the middle 80% of its filled states, over all its element's atoms, and its marks are the means around their 10% and 90% points. Its count includes its share of the bonds, so a formally empty shell has one too.", "In our tests against measurement (in arXiv:1505.05245 and arXiv:2007.11150), r²SCAN put the d states of Zn and Cd 1.6 to 3.2 eV too high.", "Energies are from the Fermi level, and states are counted down to −17 eV. A shell may have gaps between its marks, so its centre is a mean and needn't be a level. Weight in a distant band can pull a mark far out, and the centre too.", "Densities of states are of both spins, and are converged to about 5%, except beside narrow peaks and in dips. Those at the Fermi level are averaged over about 0.1 eV, so beside a steep edge they take in its tail.", "The rest of the states lies in shells that aren't named, such as most elements' outer s, or in no orbital, as between the atoms. Most metals' empty p shells aren't projected on, so their neighbours' counts and shares take in part of that weight.", "The empty d shells of Ba and Sr are projected on for the shares, and not for the counts.", "The d shells of Ba and Sr are wide enough to take in part of the neighbours' states, so their weight at the Fermi level can be too high.", "These states are calculated without spin–orbit coupling, which would split Ba 5p and Bi 6p."], "caution": "The crystal's structure or ground state is in some doubt; see the notes after the results.", "values": {"filled_shells": {"Ba 5p": {"electrons_per_atom": 6.0, "centre_eV": -13.89, "lower_mark_eV": -14.1, "upper_mark_eV": -13.2}, "Zn 3d": {"electrons_per_atom": 10.0, "centre_eV": -7.69, "lower_mark_eV": -7.8, "upper_mark_eV": -7.6}, "Bi 6s": {"electrons_per_atom": 1.9, "centre_eV": -10.83, "lower_mark_eV": -11.9, "upper_mark_eV": -7.2}, "Bi 6p": {"electrons_per_atom": 4.1, "centre_eV": -2.3, "lower_mark_eV": -5.4, "upper_mark_eV": -0.7}}, "states_at_the_fermi_level_per_eV_per_atom": 0.15, "mean_states_per_eV_per_atom_in_ranges_from_the_fermi_level": {"−1.5 to 0 eV": 0.54, "−0.3 to 0 eV": 0.23, "0 to 0.3 eV": 0.1, "0 to 1.5 eV": 0.21}, "shares_at_the_fermi_level_percent": {"Bi 6p": 58, "Ba 5d": 18, "Sr 4d": 13, "Bi 6s": 2, "the rest": 9}, "states_at_the_fermi_level_per_eV_per_atom_of_its_element": {"Ba 5d": 0.21, "Sr 4d": 0.16, "Zn 3d": 0.001, "Bi 6s": 0.005, "Bi 6p": 0.17}}, "structure": {"cell": {"a": 4.571, "c": 23.283}, "sites": [["Ba", "2a", 0, 0, 0], ["Sr", "2a", 0, 0, 0.2386], ["Zn", "4b", 0, 0.5, 0.3655], ["Bi", "2a", 0, 0, 0.4375], ["Bi", "2a", 0, 0, 0.7922], ["Bi", "4b", 0, 0.5, 0.1231]], "relaxed_in": "r²SCAN+rVV10", "starting_structure": "a calculated one from the Open Quantum Materials Database"}, "ground_state": {"method": "r²SCAN+rVV10", "program": "our DFT code", "energy_above_hull_meV_per_atom": 13, "magnetic_order": "none"}, "notes_on_the_results": {"notes": ["Within 1.5 eV of the Fermi level the density of states, per eV and atom and averaged over about 0.1 eV, is highest (0.87) at −1.25 eV. Within 1.5 eV of the Fermi level it is lowest (0.069) at +0.05 eV.", "The remaining notes are on the crystal's structure and ground state.", "The ground state's bands, in r²SCAN+rVV10, touch or overlap only slightly, and that functional can close a real gap.", "Spin–orbit coupling takes the ground state's density of states at the Fermi level from 0.15 to 0.18 per eV per atom."]}, "run_times": {"this_property": ["Our DFT code, r²SCAN+rVV10 single point with density of states, 2 runs (8 atoms, 8×8×8 k-mesh, 15×15×15 k-mesh for the density of states): 58 to 63 s each on 16 vCPUs (AMD EPYC).", "Of these, the runs added for the analysis of the shells (methods run: r²SCAN+rVV10) used 15 vCPU-minutes.", "Of these, the runs added for the analysis of the Fermi level (methods run: r²SCAN+rVV10) used 17 vCPU-minutes.", "A calculation may also rest on runs that weren't added for it."]}}